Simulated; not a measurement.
{"formula": "Ag4GeTe4", "space_group": "Cmcm", "property": "band gap", "method": {"name": "HSE06, without phonons or spin–orbit coupling, but for the values that name the coupling", "program": "dft", "known_error": "In our tests HSE06 closed several narrow gaps, of up to 0.3 eV, and an optical one of 0.75 eV. A zero can also be false where the real crystal has a lower symmetry."}, "notes": ["The calculation keeps the crystal's symmetry, so it could miss a gap that needs orbitals or charges to order, or atoms to pair.", "The change that spin–orbit coupling makes to the gap is from HSE06 made self-consistent with it.", "A gap that the coupling opens usually lies between inverted bands.", "The remaining notes are on the crystal's structure and ground state.", "r²SCAN+rVV10 puts Cu's and Ag's filled d levels too high, so such a compound's gap is typically 0.6 to 1.1 eV too narrow, and can close."], "values": {"band_gap_eV": 0.0, "band_gap_with_spin_orbit_eV": 0.1}, "structure": {"cell": {"a": 11.576, "b": 9.596, "c": 9.161}, "sites": [["Ag", "8e", 0.1814, 0, 0], ["Ag", "8g", 0.1345, 0.199, 0.25], ["Ge", "4c", 0, 0.6367, 0.25], ["Te", "8f", 0, 0.1949, 0.5244], ["Te", "8g", 0.1888, 0.4859, 0.25]], "relaxed_in": "r²SCAN+rVV10", "starting_structure": "a calculated one from the Alexandria database"}, "ground_state": {"method": "r²SCAN+rVV10", "program": "dft", "energy_above_hull_meV_per_atom": 57, "band_gap_eV": 0.0, "band_gap_with_spin_orbit_eV": 0.0, "magnetic_order": "none"}, "notes_on_the_results": {"notes": ["The bands touch, cross or nearly do, so any gap is under 0.05 eV.", "The band edges aren't followed once the gap has closed, so how far the bands overlap or have crossed is unknown."]}, "run_times": {"this_property": ["HSE06 single point with band energies (18 atoms, 32 k-points, bands at 3 k-points): 55 s on 32 vCPUs (AMD EPYC).", "HSE06 single point (18 atoms, 32 k-points): 2.2 min on 32 vCPUs (AMD EPYC).", "HSE06+SOC single point with band energies, 3 runs (18 atoms, 32 k-points): from 15 min (bands at 2 k-points) to 35 min (bands at 9 k-points) on 8 vCPUs (AMD EPYC), summing to 78 min.", "Together these used 12 vCPU-hours."]}}